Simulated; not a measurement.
{"formula": "YFe3(BO3)4", "space_group": "P3_121", "property": "magnetic ground state among collinear orders", "method": {"name": "r²SCAN+U (U = 2.5 eV on Fe)", "program": "dft", "known_error": "On oxides and halides with a U in our tests, it told rightly whether a magnet has a net moment or is an antiferromagnet in 158 of 184, missed measured ordered moments by 0.3 μB on average, and gave an order to 10 of 11 that really have none. Its competing phases and elements may have used any of our builds. Put on one zero, their energies agreed within 0.13 meV per atom in nine of ten, but about one magnetic run in fifty ended in another state."}, "notes": ["The moments are spins alone, and a site's is that within a sphere whose radius is about 0.4 of its atom's shortest bond.", "A label such as Fe1 counts that element's sites, in the structure's order.", "In our tests on oxides, the gap in r²SCAN with a U missed measured ones by 0.5 eV on average, and was about as often too wide as too narrow."], "caution": "Some of these results are doubtful; see the notes after them.", "structure": {"cell": {"a": 9.53, "c": 7.573}, "sites": [["Y", "3a", 0.3358, 0, "1/3"], ["Fe", "3a", 0.8834, 0, "1/3"], ["Fe", "6c", 0.2105, 0.6631, 0.9868], ["B", "3b", 0.3317, 0, "5/6"], ["B", "3b", 0.7787, 0, "5/6"], ["B", "6c", 0.1274, 0.6778, 0.4827], ["O", "3b", 0.1877, 0, "5/6"], ["O", "3b", 0.9224, 0, "5/6"], ["O", "6c", 0.0051, 0.5311, 0.853], ["O", "6c", 0.1232, 0.8177, 0.5108], ["O", "6c", 0.1452, 0.4747, 0.1561], ["O", "6c", 0.1473, 0.7856, 0.147], ["O", "6c", 0.2797, 0.6991, 0.4541]], "relaxed_in": "r²SCAN+U (U = 2.5 eV on Fe)", "starting_structure": "a calculated one from the Alexandria database"}, "values": {"magnetic_order": "antiferromagnetic", "kind_of_order_is_decided_in_this_method": true, "net_moment_μB_per_formula_unit": 0.0, "site_moments_μB": {"Fe1": [4.04, -4.04], "Fe2": [4.03, -4.03], "O3": [0.06, -0.06], "O4": [0.06, -0.06], "O6": [0.07, -0.07]}, "list_of_orders": [{"order": "the ground state's order (spins opposed in all of the Fe1–Fe1 pairs at 3.16 Å, all of the Fe1–Fe2 pairs at 4.32 Å and all of the Fe2–Fe2 pairs at 4.43 Å)", "energy_meV_per_magnetic_atom": -23}, {"order": "spins opposed in 2/3 of the Fe1–Fe1 pairs at 3.16 Å, 1/3 of the Fe1–Fe2 pairs at 4.32 Å and 2/3 of the Fe2–Fe2 pairs at 4.43 Å", "energy_meV_per_magnetic_atom": -18.5}, {"order": "spins opposed in all of the Fe1–Fe1 pairs at 3.16 Å, none of the Fe1–Fe2 pairs at 4.32 Å and all of the Fe2–Fe2 pairs at 4.43 Å", "energy_meV_per_magnetic_atom": -18.3}, {"order": "parallel spins", "energy_meV_per_magnetic_atom": 0}]}, "ground_state": {"method": "r²SCAN+U", "program": "dft", "energy_above_hull_meV_per_atom": 15}, "notes_on_the_results": {"notes": ["By their coarse meshes of k-points, the list's energies can be several meV off.", "Spins are opposed in all of the Fe1–Fe1 pairs at 3.17 Å and in all of the Fe2–Fe2 pairs at 3.22 Å. The spins form alternating (001) layers, 2.5 Å apart.", "This is the lowest state found from 58 collinear starts. The list's distances and energies, per Fe, are from rougher runs with fewer k-points, on the structure relaxed from parallel spins. With the two compared states relaxed and with the full k-points, this state lies 24 meV per Fe below parallel spins. The list leaves out further states, from −18.2 up."]}}